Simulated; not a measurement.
{"material": "monolayer MoSi₂N₄ on PdTe₂", "family": "contacts to monolayer semiconductors", "design": {"channel": "MoSi2N4", "contact": "PdTe2", "face": null}, "system": "monolayer MoSi₂N₄ on PdTe₂", "channel": "MoSi₂N₄", "contact": "PdTe₂", "contact_structure": "1T", "contact_face": "(0001)", "method": "One unstrained sheet on a slab of the contact, relaxed in r²SCAN+rVV10 by our DFT code, with 0.1 eV of Gaussian smearing, from a structure that the learned potential PET-MAD had chosen and relaxed. The free sheet's HSE06 band edges, with spin–orbit shifts from r²SCAN in VASP, are placed by the electrostatic potential at the sheet's innermost atoms. The values are the cells' weighted mean.", "check_against_measurements": {"summary": "Against published spectra of 18 monolayers on clean conductors (such as those of Bruix et al.), hole barriers were 0.20 eV off (root mean square, and 0.64 at worst), and the change from one channel to another 0.13 eV off, while three monolayer transistors' electron barriers (Xing et al. and Liu et al.) were 0.16 to 0.63 eV under the calculated ones. The change from one contact to another is much less sure: in those spectra it was 0.23 eV off, no better than predicting no change (0.20), and in devices, mostly of thicker flakes that were calculated as one sheet, it was 0.34 eV off against 0.42, a gain that rests on one laboratory's series, with only 5 of 14 large calculated changes measured at half their size or more. One more measured contact gave no result, as its relaxation didn't settle. A later comparison, with one spectrum each of MoSSe, WSSe, PtTe₂, phosphorene, arsenene and PbI₂ (such as that of Sakano et al.), was worse: their hole barriers were 0.38 eV off (0.73 for phosphorene), and a change of channel 0.41 eV, against 0.73 for predicting none. Beyond those, only the dichalcogenides of Mo and W, PtSe₂, InSe and GaSe were compared. The other properties, the metallic compounds and most of the other contacts weren't.", "properties": {"electron barrier": {"bar": "missed, with an error of 0.23 eV in a change of contact in spectra, against 0.20 for predicting no change, though it met the bar in devices and, over all the spectra, for a change of channel", "least_change_taken_as_resolved": "0.45 eV"}, "hole barrier": {"bar": "missed, with an error of 0.23 eV in a change of contact in spectra, against 0.20 for predicting no change, though it met the bar in devices and, over all the spectra, for a change of channel", "least_change_taken_as_resolved": "0.45 eV"}}, "failed": {"a barrier's change between two contacts, against spectra": "an error in a change of 0.23 eV, against a bar of 0.40 and 0.20 for predicting no change, though it beat that against devices"}}, "limits": "This is an ideal, clean and static contact to an undoped sheet, unlike a metal that is evaporated straight onto one. The free sheet's edges are moved rigidly, which leaves out the contact's screening of the gap and the mixing of their states. Barriers read from transistors can be far lower. Only pure Fe, Co and Ni have spin, and no charge density wave is looked for, though a contact's free top layer can relax into one. The sheet can shift one thin slab's work function by up to about 0.3 eV.", "definitions": "The electron barrier is the sheet's conduction edge less the Fermi level, and the hole barrier the Fermi level less its valence edge. The spacing is between the two facing planes of atoms. The work of separation parts the two without letting either relax.", "free_sheet": {"structure": "MoSi₂N₄ type (α₁)", "lattice_A": [2.889, 2.889], "ionisation_energy_eV": 5.873, "electron_affinity_eV": 3.496}, "values": {"electron_barrier_eV": 1.092, "hole_barrier_eV": 1.285, "work_function_of_slab_underside_eV": 4.798, "vacuum_level_change_on_adding_sheet_eV": -0.212, "rigid_work_of_separation_J_per_m2": 0.275, "spacing_between_outer_planes_A": 3.524}, "cells": [{"contact_thickness": "2 layers", "contact_strains": [-0.0278, -0.0278], "area_A2": 93.98, "weight": 0.568, "values": {"electron_barrier_eV": 1.097, "hole_barrier_eV": 1.28, "work_function_of_slab_underside_eV": 4.795, "vacuum_level_change_on_adding_sheet_eV": -0.203, "rigid_work_of_separation_J_per_m2": 0.28, "spacing_between_outer_planes_A": 3.541}, "largest_force_eV_per_A": 0.009, "structure_from_learned_potential": {"cell_A": [[-2.889, 10.009, 0.0], [-7.223, -7.507, 0.0], [0.0, 0.0, 33.026]], "symbols": ["Mo", "N", "Si", "N", "N", "Si", "N", "Mo", "N", "Si", "N", "N", "Si", "N", "Mo", "N", "Si", "N", "N", "Si", "N", "Mo", "N", "Si", "N", "N", "Si", "N", "Mo", "N", "Si", "N", "N", "Si", "N", "Mo", "N", "Si", "N", "N", "Si", "N", "Mo", "N", "Si", "N", "N", "Si", "N", "Mo", "N", "Si", "N", "N", "Si", "N", "Mo", "N", "Si", "N", "N", "Si", "N", "Mo", "N", "Si", "N", "N", "Si", "N", "Mo", "N", "Si", "N", "N", "Si", "N", "Mo", "N", "Si", "N", "N", "Si", "N", "Mo", "N", "Si", "N", "N", "Si", "N", "Te", "Te", "Te", "Te", "Te", "Te", "Te", "Pd", "Pd", "Pd", "Pd", "Pd", "Pd", "Pd", "Te", "Te", "Te", "Te", "Te", "Te", "Te", "Te", "Te", "Te", "Te", "Te", "Te", "Te", "Pd", "Pd", "Pd", "Pd", "Pd", "Pd", "Pd", "Te", "Te", "Te", "Te", "Te", "Te", "Te"], "positions_A": [[-8.495, 3.322, 22.521], [-8.496, 4.991, 23.784], [-8.496, 4.991, 25.519], [-7.05, 4.157, 26.024], [-8.496, 4.992, 21.262], [-8.493, 4.993, 19.527], [-7.048, 4.16, 19.029], [-9.94, 5.824, 22.525], [-9.941, 7.494, 23.787], [-9.94, 7.493, 25.521], [-8.495, 6.659, 26.026], [-9.941, 7.496, 21.27], [-9.938, 7.495, 19.54], [-8.494, 6.664, 19.042], [-11.385, 8.329, 22.525], [-11.386, 9.998, 23.784], [-11.385, 9.996, 25.519], [-9.94, 9.162, 26.025], [-11.386, 9.998, 21.261], [-11.383, 9.997, 19.525], [-9.935, 9.162, 19.039], [-7.051, 5.824, 22.526], [-7.051, 7.494, 23.787], [-7.051, 7.493, 25.522], [-5.605, 6.659, 26.025], [-7.051, 7.494, 21.271], [-7.049, 7.494, 19.542], [-5.608, 6.66, 19.035], [-8.495, 8.327, 22.529], [-8.496, 9.997, 23.787], [-8.496, 9.996, 25.521], [-7.05, 9.162, 26.026], [-8.495, 9.997, 21.269], [-8.492, 9.997, 19.538], [-7.05, 9.16, 19.042], [-9.94, 10.83, 22.524], [-9.941, 12.498, 23.783], [-9.94, 12.498, 25.518], [-8.495, 11.665, 26.025], [-9.94, 12.498, 21.259], [-9.937, 12.498, 19.523], [-8.49, 11.663, 19.033], [-5.604, 8.328, 22.525], [-5.605, 9.997, 23.785], [-5.606, 9.995, 25.519], [-4.16, 9.162, 26.023], [-5.605, 9.997, 21.264], [-5.604, 9.997, 19.529], [-4.162, 9.162, 19.024], [-7.049, 10.83, 22.526], [-7.051, 12.498, 23.785], [-7.051, 12.498, 25.52], [-5.606, 11.664, 26.024], [-7.05, 12.499, 21.265], [-7.048, 12.499, 19.533], [-5.605, 11.665, 19.031], [-8.495, 13.331, 22.524], [-8.496, 15.0, 23.785], [-8.495, 15.0, 25.52], [-7.05, 14.166, 26.025], [-8.496, 15.001, 21.265], [-8.493, 15.0, 19.533], [-7.048, 14.167, 19.032], [-2.716, 8.328, 22.521], [-2.717, 9.996, 23.782], [-2.717, 9.995, 25.516], [-1.272, 9.162, 26.022], [-2.717, 9.997, 21.254], [-2.715, 9.997, 19.516], [-1.269, 9.162, 19.022], [-4.16, 10.83, 22.521], [-4.162, 12.498, 23.784], [-4.162, 12.497, 25.519], [-2.717, 11.663, 26.023], [-4.161, 12.5, 21.261], [-4.159, 12.5, 19.525], [-2.715, 11.668, 19.024], [-5.605, 13.332, 22.524], [-5.607, 15.001, 23.785], [-5.606, 15.0, 25.52], [-4.162, 14.166, 26.025], [-5.606, 15.002, 21.264], [-5.604, 15.002, 19.532], [-4.158, 14.171, 19.032], [-7.05, 15.834, 22.524], [-7.051, 17.503, 23.784], [-7.05, 17.502, 25.519], [-5.606, 16.668, 26.024], [-7.051, 17.504, 21.261], [-7.05, 17.502, 19.525], [-5.604, 16.669, 19.028], [0.013, 0.001, 15.446], [-2.258, 3.211, 15.456], [-3.907, -0.343, 15.449], [-5.562, -3.95, 15.449], [-4.523, 6.442, 15.455], [-6.194, 2.858, 15.452], [-7.85, -0.711, 15.448], [-2.054, 0.955, 14.001], [-4.325, 4.171, 14.016], [-5.98, 0.595, 14.009], [-7.627, -2.982, 14.012], [-3.706, -2.619, 14.017], [-8.245, 3.81, 13.995], [-2.676, 7.746, 13.996], [-1.856, -1.309, 12.591], [-4.123, 1.91, 12.6], [-5.77, -1.669, 12.601], [-7.421, -5.238, 12.588], [-6.385, 5.13, 12.6], [-8.04, 1.546, 12.583], [-2.468, 5.477, 12.6], [0.0, 0.0, 9.867], [-2.27, 3.217, 9.867], [-3.921, -0.358, 9.867], [-5.572, -3.932, 9.867], [-4.54, 6.434, 9.867], [-6.191, 2.86, 9.867], [-7.842, -0.715, 9.867], [-2.064, 0.953, 8.451], [-4.334, 4.17, 8.451], [-5.985, 0.596, 8.451], [-7.636, -2.979, 8.451], [-3.715, -2.621, 8.451], [-8.255, 3.813, 8.451], [-2.683, 7.745, 8.451], [-1.857, -1.311, 7.0], [-4.128, 1.906, 7.0], [-5.779, -1.668, 7.0], [-7.43, -5.243, 7.0], [-6.398, 5.124, 7.0], [-8.049, 1.549, 7.0], [-2.476, 5.481, 7.0]]}, "structure_after_dft": {"cell_A": [[-2.889, 10.009, 0.0], [-7.223, -7.507, 0.0], [0.0, 0.0, 33.026]], "symbols": ["Mo", "N", "Si", "N", "N", "Si", "N", "Mo", "N", "Si", "N", "N", "Si", "N", "Mo", "N", "Si", "N", "N", "Si", "N", "Mo", "N", "Si", "N", "N", "Si", "N", "Mo", "N", "Si", "N", "N", "Si", "N", "Mo", "N", "Si", "N", "N", "Si", "N", "Mo", "N", "Si", "N", "N", "Si", "N", "Mo", "N", "Si", "N", "N", "Si", "N", "Mo", "N", "Si", "N", "N", "Si", "N", "Mo", "N", "Si", "N", "N", "Si", "N", "Mo", "N", "Si", "N", "N", "Si", "N", "Mo", "N", "Si", "N", "N", "Si", "N", "Mo", "N", "Si", "N", "N", "Si", "N", "Te", "Te", "Te", "Te", "Te", "Te", "Te", "Pd", "Pd", "Pd", "Pd", "Pd", "Pd", "Pd", "Te", "Te", "Te", "Te", "Te", "Te", "Te", "Te", "Te", "Te", "Te", "Te", "Te", "Te", "Pd", "Pd", "Pd", "Pd", "Pd", "Pd", "Pd", "Te", "Te", "Te", "Te", "Te", "Te", "Te"], "positions_A": [[-8.502, 3.316, 22.472], [-8.502, 4.984, 23.718], [-8.502, 4.985, 25.453], [-7.057, 4.151, 25.948], [-8.502, 4.984, 21.229], [-8.502, 4.985, 19.494], [-7.058, 4.151, 18.997], [-9.946, 5.819, 22.474], [-9.947, 7.487, 23.719], [-9.946, 7.487, 25.454], [-8.502, 6.653, 25.95], [-9.946, 7.488, 21.232], [-9.946, 7.488, 19.499], [-8.502, 6.655, 19.009], [-11.392, 8.322, 22.473], [-11.391, 9.99, 23.718], [-11.391, 9.99, 25.452], [-9.946, 9.156, 25.949], [-11.391, 9.99, 21.227], [-11.391, 9.99, 19.492], [-9.944, 9.155, 19.006], [-7.057, 5.818, 22.474], [-7.056, 7.487, 23.72], [-7.057, 7.487, 25.454], [-5.612, 6.653, 25.949], [-7.057, 7.487, 21.234], [-7.057, 7.487, 19.502], [-5.616, 6.653, 19.002], [-8.502, 8.321, 22.476], [-8.502, 9.99, 23.719], [-8.501, 9.99, 25.454], [-7.057, 9.156, 25.95], [-8.501, 9.989, 21.232], [-8.501, 9.989, 19.499], [-7.058, 9.153, 19.009], [-9.946, 10.824, 22.473], [-9.946, 12.492, 23.717], [-9.946, 12.492, 25.452], [-8.501, 11.658, 25.949], [-9.946, 12.491, 21.226], [-9.946, 12.491, 19.491], [-8.5, 11.655, 18.999], [-5.612, 8.321, 22.474], [-5.611, 9.99, 23.718], [-5.612, 9.99, 25.453], [-4.167, 9.155, 25.948], [-5.612, 9.989, 21.229], [-5.612, 9.989, 19.495], [-4.169, 9.154, 18.997], [-7.056, 10.824, 22.474], [-7.057, 12.492, 23.717], [-7.057, 12.492, 25.452], [-5.612, 11.658, 25.949], [-7.056, 12.492, 21.226], [-7.056, 12.491, 19.491], [-5.612, 11.656, 18.997], [-8.501, 13.325, 22.472], [-8.501, 14.993, 23.718], [-8.501, 14.994, 25.452], [-7.057, 14.16, 25.948], [-8.502, 14.993, 21.227], [-8.502, 14.993, 19.492], [-7.057, 14.159, 18.993], [-2.723, 8.321, 22.472], [-2.723, 9.989, 23.716], [-2.723, 9.989, 25.451], [-1.278, 9.156, 25.948], [-2.723, 9.989, 21.224], [-2.723, 9.989, 19.488], [-1.277, 9.154, 18.995], [-4.167, 10.824, 22.472], [-4.168, 12.491, 23.717], [-4.168, 12.492, 25.452], [-2.723, 11.657, 25.948], [-4.167, 12.492, 21.226], [-4.167, 12.492, 19.491], [-2.723, 11.659, 18.996], [-5.612, 13.326, 22.472], [-5.613, 14.994, 23.717], [-5.612, 14.994, 25.452], [-4.168, 14.16, 25.949], [-5.612, 14.994, 21.226], [-5.612, 14.994, 19.491], [-4.166, 14.162, 18.999], [-7.057, 15.828, 22.472], [-7.056, 17.496, 23.717], [-7.056, 17.496, 25.452], [-5.612, 16.662, 25.948], [-7.057, 17.496, 21.227], [-7.058, 17.496, 19.492], [-5.612, 16.662, 18.996], [-0.001, -0.001, 15.457], [-2.274, 3.215, 15.462], [-3.92, -0.352, 15.456], [-5.575, -3.943, 15.456], [-4.538, 6.433, 15.46], [-6.197, 2.858, 15.46], [-7.855, -0.713, 15.457], [-2.066, 0.954, 14.005], [-4.337, 4.168, 14.008], [-5.989, 0.595, 14.008], [-7.64, -2.981, 14.01], [-3.717, -2.623, 14.011], [-8.258, 3.809, 14.003], [-2.688, 7.744, 14.003], [-1.862, -1.311, 12.609], [-4.131, 1.905, 12.612], [-5.782, -1.67, 12.613], [-7.432, -5.243, 12.608], [-6.4, 5.123, 12.611], [-8.052, 1.546, 12.606], [-2.48, 5.479, 12.611], [0.0, 0.0, 10.093], [-2.27, 3.217, 10.093], [-3.921, -0.358, 10.093], [-5.572, -3.932, 10.093], [-4.54, 6.434, 10.093], [-6.191, 2.86, 10.093], [-7.842, -0.715, 10.093], [-2.064, 0.953, 8.695], [-4.334, 4.17, 8.695], [-5.985, 0.596, 8.695], [-7.636, -2.979, 8.695], [-3.715, -2.621, 8.695], [-8.255, 3.813, 8.695], [-2.683, 7.745, 8.695], [-1.857, -1.311, 7.244], [-4.128, 1.906, 7.244], [-5.779, -1.668, 7.244], [-7.43, -5.243, 7.244], [-6.398, 5.124, 7.244], [-8.049, 1.549, 7.244], [-2.476, 5.481, 7.244]]}}, {"contact_thickness": "2 layers", "contact_strains": [0.0365, 0.0365], "area_A2": 137.36, "weight": 0.432, "values": {"electron_barrier_eV": 1.085, "hole_barrier_eV": 1.292, "work_function_of_slab_underside_eV": 4.801, "vacuum_level_change_on_adding_sheet_eV": -0.223, "rigid_work_of_separation_J_per_m2": 0.269, "spacing_between_outer_planes_A": 3.502}, "largest_force_eV_per_A": 0.012, "structure_from_learned_potential": {"cell_A": [[-1.445, -12.511, 0.0], [10.113, -7.507, 0.0], [0.0, 0.0, 32.109]], "symbols": ["Mo", "N", "Si", "N", "N", "Si", "N", "Mo", "N", "Si", "N", "N", "Si", "N", "Mo", "N", "Si", "N", "N", "Si", "N", "Mo", "N", "Si", "N", "N", "Si", "N", "Mo", "N", "Si", "N", "N", "Si", "N", "Mo", "N", "Si", "N", "N", "Si", "N", "Mo", "N", "Si", "N", "N", "Si", "N", "Mo", "N", "Si", "N", "N", "Si", "N", "Mo", "N", "Si", "N", "N", "Si", "N", "Mo", "N", "Si", "N", "N", "Si", "N", "Mo", "N", "Si", "N", "N", "Si", "N", "Mo", "N", "Si", "N", "N", "Si", "N", "Mo", "N", "Si", "N", "N", "Si", "N", "Mo", "N", "Si", "N", "N", "Si", "N", "Mo", "N", "Si", "N", "N", "Si", "N", "Mo", "N", "Si", "N", "N", "Si", "N", "Mo", "N", "Si", "N", "N", "Si", "N", "Mo", "N", "Si", "N", "N", "Si", "N", "Mo", "N", "Si", "N", "N", "Si", "N", "Te", "Te", "Te", "Te", "Te", "Te", "Te", "Te", "Te", "Pd", "Pd", "Pd", "Pd", "Pd", "Pd", "Pd", "Pd", "Pd", "Te", "Te", "Te", "Te", "Te", "Te", "Te", "Te", "Te", "Te", "Te", "Te", "Te", "Te", "Te", "Te", "Te", "Te", "Pd", "Pd", "Pd", "Pd", "Pd", "Pd", "Pd", "Pd", "Pd", "Te", "Te", "Te", "Te", "Te", "Te", "Te", "Te", "Te"], "positions_A": [[8.472, -28.475, 21.608], [8.472, -26.806, 22.868], [8.472, -26.807, 24.603], [9.918, -27.64, 25.108], [8.473, -26.806, 20.349], [8.475, -26.806, 18.616], [9.917, -27.641, 18.114], [7.028, -25.973, 21.607], [7.027, -24.304, 22.868], [7.028, -24.305, 24.603], [8.473, -25.138, 25.108], [7.028, -24.302, 20.346], [7.03, -24.303, 18.61], [8.476, -25.139, 18.119], [5.584, -23.47, 21.606], [5.584, -21.802, 22.868], [5.584, -21.803, 24.603], [7.029, -22.636, 25.108], [5.583, -21.8, 20.344], [5.586, -21.8, 18.605], [7.03, -22.634, 18.111], [12.806, -30.978, 21.607], [12.806, -29.308, 22.869], [12.807, -29.31, 24.603], [14.252, -30.143, 25.108], [12.807, -29.307, 20.352], [12.809, -29.307, 18.622], [14.25, -30.142, 18.118], [11.362, -28.474, 21.608], [11.361, -26.806, 22.869], [11.362, -26.807, 24.604], [12.807, -27.64, 25.109], [11.362, -26.805, 20.343], [11.364, -26.805, 18.602], [12.811, -27.641, 18.118], [9.918, -25.973, 21.607], [9.917, -24.304, 22.868], [9.917, -24.305, 24.603], [11.363, -25.138, 25.108], [9.917, -24.302, 20.347], [9.919, -24.302, 18.614], [11.364, -25.134, 18.115], [8.473, -23.471, 21.607], [8.472, -21.802, 22.868], [8.473, -21.802, 24.603], [9.918, -22.636, 25.107], [8.472, -21.803, 20.348], [8.475, -21.802, 18.616], [9.918, -22.635, 18.109], [7.029, -20.968, 21.607], [7.028, -19.299, 22.868], [7.029, -19.301, 24.603], [8.473, -20.134, 25.107], [7.026, -19.298, 20.349], [7.029, -19.299, 18.617], [8.473, -20.134, 18.124], [5.584, -18.465, 21.608], [5.583, -16.797, 22.868], [5.584, -16.798, 24.603], [7.028, -17.632, 25.108], [5.584, -16.797, 20.344], [5.586, -16.797, 18.605], [7.031, -17.632, 18.11], [14.252, -28.476, 21.609], [14.251, -26.806, 22.869], [14.252, -26.807, 24.604], [15.696, -27.641, 25.108], [14.251, -26.806, 20.35], [14.254, -26.806, 18.62], [15.697, -27.637, 18.113], [12.806, -25.974, 21.608], [12.806, -24.304, 22.869], [12.807, -24.304, 24.603], [14.252, -25.138, 25.108], [12.806, -24.304, 20.35], [12.809, -24.304, 18.62], [14.25, -25.139, 18.118], [11.362, -23.47, 21.607], [11.361, -21.801, 22.867], [11.362, -21.802, 24.602], [12.807, -22.636, 25.108], [11.361, -21.8, 20.343], [11.363, -21.801, 18.605], [12.811, -22.636, 18.12], [9.917, -20.968, 21.606], [9.917, -19.3, 22.868], [9.917, -19.301, 24.603], [11.363, -20.134, 25.107], [9.919, -19.298, 20.346], [9.92, -19.298, 18.611], [11.363, -20.133, 18.109], [8.474, -18.467, 21.607], [8.472, -16.798, 22.868], [8.472, -16.798, 24.603], [9.918, -17.632, 25.108], [8.473, -16.797, 20.344], [8.476, -16.797, 18.608], [9.921, -17.631, 18.111], [7.029, -15.964, 21.606], [7.028, -14.295, 22.868], [7.028, -14.296, 24.603], [8.473, -15.13, 25.108], [7.027, -14.294, 20.347], [7.03, -14.294, 18.613], [8.474, -15.127, 18.118], [5.584, -13.462, 21.608], [5.583, -11.793, 22.868], [5.584, -11.795, 24.603], [7.029, -12.627, 25.108], [5.583, -11.793, 20.347], [5.585, -11.793, 18.613], [7.03, -12.626, 18.114], [14.252, -23.471, 21.607], [14.251, -21.802, 22.868], [14.252, -21.802, 24.602], [15.696, -22.636, 25.108], [14.252, -21.8, 20.348], [14.255, -21.8, 18.616], [15.697, -22.635, 18.112], [12.807, -20.969, 21.606], [12.806, -19.3, 22.868], [12.806, -19.301, 24.603], [14.252, -20.134, 25.108], [12.806, -19.3, 20.344], [12.809, -19.299, 18.607], [14.253, -20.133, 18.112], [11.363, -18.466, 21.607], [11.361, -16.797, 22.869], [11.362, -16.799, 24.603], [12.807, -17.632, 25.108], [11.361, -16.796, 20.349], [11.363, -16.796, 18.619], [12.809, -17.627, 18.123], [5.787, -13.344, 14.616], [2.42, -10.864, 14.611], [-0.945, -8.353, 14.616], [6.29, -9.165, 14.62], [2.899, -6.675, 14.627], [-0.48, -4.159, 14.616], [6.761, -4.984, 14.617], [3.356, -2.495, 14.611], [0.023, 0.011, 14.606], [7.228, -11.394, 13.33], [3.865, -8.898, 13.345], [0.491, -6.39, 13.34], [7.718, -7.216, 13.334], [4.341, -4.723, 13.343], [0.963, -2.219, 13.322], [6.758, -15.563, 13.328], [3.378, -13.075, 13.325], [0.017, -10.564, 13.321], [4.822, -11.12, 12.062], [1.463, -8.608, 12.064], [8.201, -13.613, 12.06], [5.307, -6.945, 12.071], [1.936, -4.446, 12.064], [8.668, -9.443, 12.056], [4.348, -15.294, 12.06], [0.974, -12.789, 12.05], [7.721, -17.783, 12.055], [5.779, -13.345, 9.566], [2.408, -10.843, 9.566], [-0.963, -8.341, 9.566], [6.26, -9.175, 9.566], [2.889, -6.672, 9.566], [-0.482, -4.17, 9.566], [6.742, -5.004, 9.566], [3.371, -2.502, 9.566], [0.0, 0.0, 9.566], [7.223, -11.399, 8.289], [3.852, -8.897, 8.289], [0.482, -6.394, 8.289], [7.705, -7.229, 8.289], [4.334, -4.726, 8.289], [0.963, -2.224, 8.289], [6.742, -15.569, 8.289], [3.371, -13.067, 8.289], [0.0, -10.565, 8.289], [4.816, -11.121, 7.0], [1.445, -8.619, 7.0], [8.186, -13.623, 7.0], [5.297, -6.95, 7.0], [1.926, -4.448, 7.0], [8.668, -9.453, 7.0], [4.334, -15.291, 7.0], [0.963, -12.789, 7.0], [7.705, -17.793, 7.0]]}, "structure_after_dft": {"cell_A": [[-1.445, -12.511, 0.0], [10.113, -7.507, 0.0], [0.0, 0.0, 32.109]], "symbols": ["Mo", "N", "Si", "N", "N", "Si", "N", "Mo", "N", "Si", "N", "N", "Si", "N", "Mo", "N", "Si", "N", "N", "Si", "N", "Mo", "N", "Si", "N", "N", "Si", "N", "Mo", "N", "Si", "N", "N", "Si", "N", "Mo", "N", "Si", "N", "N", "Si", "N", "Mo", "N", "Si", "N", "N", "Si", "N", "Mo", "N", "Si", "N", "N", "Si", "N", "Mo", "N", "Si", "N", "N", "Si", "N", "Mo", "N", "Si", "N", "N", "Si", "N", "Mo", "N", "Si", "N", "N", "Si", "N", "Mo", "N", "Si", "N", "N", "Si", "N", "Mo", "N", "Si", "N", "N", "Si", "N", "Mo", "N", "Si", "N", "N", "Si", "N", "Mo", "N", "Si", "N", "N", "Si", "N", "Mo", "N", "Si", "N", "N", "Si", "N", "Mo", "N", "Si", "N", "N", "Si", "N", "Mo", "N", "Si", "N", "N", "Si", "N", "Mo", "N", "Si", "N", "N", "Si", "N", "Te", "Te", "Te", "Te", "Te", "Te", "Te", "Te", "Te", "Pd", "Pd", "Pd", "Pd", "Pd", "Pd", "Pd", "Pd", "Pd", "Te", "Te", "Te", "Te", "Te", "Te", "Te", "Te", "Te", "Te", "Te", "Te", "Te", "Te", "Te", "Te", "Te", "Te", "Pd", "Pd", "Pd", "Pd", "Pd", "Pd", "Pd", "Pd", "Pd", "Te", "Te", "Te", "Te", "Te", "Te", "Te", "Te", "Te"], "positions_A": [[8.467, -28.481, 21.59], [8.468, -26.813, 22.834], [8.468, -26.813, 24.568], [9.912, -27.647, 25.065], [8.468, -26.814, 20.346], [8.468, -26.814, 18.613], [9.911, -27.648, 18.113], [7.023, -25.979, 21.589], [7.022, -24.311, 22.834], [7.023, -24.311, 24.568], [8.467, -25.145, 25.065], [7.023, -24.31, 20.345], [7.023, -24.31, 18.61], [8.468, -25.146, 18.121], [5.578, -23.476, 21.589], [5.578, -21.809, 22.834], [5.578, -21.808, 24.568], [7.023, -22.642, 25.065], [5.578, -21.808, 20.344], [5.578, -21.808, 18.608], [7.023, -22.642, 18.113], [12.801, -30.983, 21.59], [12.801, -29.315, 22.834], [12.801, -29.315, 24.568], [14.246, -30.149, 25.065], [12.802, -29.314, 20.347], [12.802, -29.315, 18.614], [14.244, -30.151, 18.119], [11.357, -28.481, 21.589], [11.357, -26.813, 22.834], [11.357, -26.813, 24.568], [12.801, -27.647, 25.065], [11.357, -26.813, 20.343], [11.357, -26.813, 18.606], [12.803, -27.648, 18.116], [9.912, -25.979, 21.589], [9.912, -24.311, 22.834], [9.912, -24.311, 24.568], [11.357, -25.145, 25.065], [9.912, -24.31, 20.345], [9.912, -24.31, 18.611], [11.356, -25.142, 18.115], [8.467, -23.477, 21.59], [8.467, -21.808, 22.834], [8.468, -21.808, 24.569], [9.912, -22.642, 25.065], [8.467, -21.81, 20.346], [8.467, -21.81, 18.612], [9.912, -22.642, 18.113], [7.023, -20.974, 21.59], [7.023, -19.306, 22.834], [7.023, -19.306, 24.568], [8.468, -20.14, 25.065], [7.022, -19.305, 20.347], [7.022, -19.306, 18.613], [8.467, -20.141, 18.127], [5.578, -18.472, 21.59], [5.578, -16.804, 22.834], [5.578, -16.804, 24.568], [7.023, -17.638, 25.065], [5.578, -16.804, 20.344], [5.578, -16.804, 18.608], [7.024, -17.639, 18.114], [14.246, -28.481, 21.59], [14.246, -26.813, 22.834], [14.246, -26.813, 24.569], [15.691, -27.647, 25.065], [14.246, -26.813, 20.346], [14.246, -26.813, 18.612], [15.691, -27.646, 18.115], [12.801, -25.979, 21.589], [12.801, -24.311, 22.834], [12.801, -24.311, 24.568], [14.246, -25.145, 25.065], [12.801, -24.311, 20.347], [12.801, -24.311, 18.613], [14.244, -25.145, 18.119], [11.357, -23.476, 21.59], [11.357, -21.808, 22.834], [11.357, -21.808, 24.568], [12.801, -22.642, 25.065], [11.356, -21.808, 20.344], [11.356, -21.808, 18.609], [12.804, -22.643, 18.123], [9.912, -20.974, 21.59], [9.912, -19.306, 22.834], [9.912, -19.306, 24.568], [11.357, -20.14, 25.065], [9.913, -19.306, 20.346], [9.913, -19.306, 18.612], [11.356, -20.14, 18.112], [8.468, -18.472, 21.59], [8.467, -16.804, 22.834], [8.467, -16.804, 24.568], [9.912, -17.638, 25.065], [8.468, -16.805, 20.344], [8.468, -16.804, 18.61], [9.913, -17.639, 18.114], [7.023, -15.97, 21.589], [7.023, -14.302, 22.834], [7.023, -14.302, 24.568], [8.468, -15.136, 25.065], [7.022, -14.301, 20.346], [7.022, -14.301, 18.611], [8.466, -15.134, 18.121], [5.578, -13.468, 21.59], [5.578, -11.799, 22.834], [5.578, -11.8, 24.568], [7.023, -12.634, 25.065], [5.578, -11.8, 20.345], [5.578, -11.8, 18.611], [7.024, -12.633, 18.116], [14.246, -23.477, 21.589], [14.246, -21.808, 22.834], [14.246, -21.808, 24.568], [15.691, -22.642, 25.065], [14.247, -21.808, 20.346], [14.247, -21.808, 18.612], [15.69, -22.643, 18.114], [12.801, -20.974, 21.589], [12.801, -19.306, 22.834], [12.801, -19.306, 24.568], [14.246, -20.14, 25.065], [12.801, -19.307, 20.344], [12.801, -19.306, 18.61], [14.245, -20.14, 18.114], [11.357, -18.472, 21.59], [11.357, -16.804, 22.834], [11.357, -16.804, 24.568], [12.801, -17.638, 25.065], [11.356, -16.804, 20.346], [11.356, -16.804, 18.612], [12.802, -17.636, 18.123], [5.774, -13.346, 14.621], [2.405, -10.856, 14.611], [-0.955, -8.352, 14.615], [6.268, -9.166, 14.619], [2.887, -6.676, 14.626], [-0.484, -4.161, 14.615], [6.746, -5.001, 14.619], [3.354, -2.5, 14.611], [0.005, 0.004, 14.598], [7.219, -11.397, 13.343], [3.852, -8.898, 13.347], [0.482, -6.393, 13.346], [7.705, -7.225, 13.333], [4.332, -4.728, 13.347], [0.958, -2.224, 13.325], [6.745, -15.569, 13.342], [3.369, -13.074, 13.336], [0.004, -10.566, 13.325], [4.812, -11.123, 12.064], [1.448, -8.612, 12.062], [8.187, -13.62, 12.066], [5.293, -6.952, 12.065], [1.927, -4.451, 12.063], [8.659, -9.453, 12.056], [4.337, -15.298, 12.064], [0.965, -12.792, 12.051], [7.706, -17.789, 12.056], [5.779, -13.345, 9.718], [2.408, -10.843, 9.718], [-0.963, -8.341, 9.718], [6.26, -9.175, 9.718], [2.889, -6.672, 9.718], [-0.482, -4.17, 9.718], [6.742, -5.004, 9.718], [3.371, -2.502, 9.718], [0.0, 0.0, 9.718], [7.223, -11.399, 8.442], [3.852, -8.897, 8.442], [0.482, -6.394, 8.442], [7.705, -7.229, 8.442], [4.334, -4.726, 8.442], [0.963, -2.224, 8.442], [6.742, -15.569, 8.442], [3.371, -13.067, 8.442], [0.0, -10.565, 8.442], [4.816, -11.121, 7.16], [1.445, -8.619, 7.16], [8.186, -13.623, 7.16], [5.297, -6.95, 7.16], [1.926, -4.448, 7.16], [8.668, -9.453, 7.16], [4.334, -15.291, 7.16], [0.963, -12.789, 7.16], [7.705, -17.793, 7.16]]}}], "run_times": ["starting structure from the learned potential PET-MAD, 2 runs (133 to 187 atoms): 94 to 100 s each on 16 vCPUs (AMD EPYC).", "r²SCAN+rVV10 relaxation in our DFT code, 2 runs (133 to 187 atoms): 556 to 2,411 s each on 60 vCPUs (AMD EPYC, Intel Xeon).", "r²SCAN+rVV10 single point in our DFT code, 2 runs (133 to 187 atoms): 252 to 549 s each on 60 vCPUs (Intel Xeon).", "r²SCAN+rVV10 single points on the whole and its two parts in our DFT code, 2 runs (133 to 187 atoms): 240 to 571 s each on 60 vCPUs (AMD EPYC, Intel Xeon)."]}